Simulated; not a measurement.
{"formula": "Fr2LiBiBr6", "space_group": "Fm-3m", "property": "spin–orbit splittings at the band edges", "method": {"name": "r²SCAN with spin–orbit coupling", "program": "dft", "known_error": "In our tests on 11 semiconductors with no atom heavier than tellurium, r²SCAN's split-off energies were typically 5% under the measured ones (in Carrier and Wei, arXiv:cond-mat/0403409), while its gaps are usually too narrow, and its spin splittings have had only one test against measurement (Sakano et al., arXiv:1205.3005)."}, "notes": ["The bands, and so the gap, were made self-consistent with spin–orbit coupling, with no atom moved.", "The crystal has an inversion, which with time reversal keeps every level twofold, so no band's spins are split.", "The remaining notes are on the crystal's structure and ground state.", "Nearly all the compounds of Fr from which the hull is built are copies of like elements' compounds, so a missing competing phase is likelier than usual.", "Without spin–orbit coupling, the gap in r²SCAN+rVV10 of a compound of Pb, Bi or Po can be far wider than the real one, as it is in PbTe and Bi₂Te₃.", "With spin–orbit coupling a gap in r²SCAN+rVV10 is usually too narrow, so it needn't be nearer the real one than the gap without."], "values": {"r²SCAN_gap_without_the_coupling_eV": 3.33, "r²SCAN_gap_with_the_coupling_eV": 2.39, "valence_top_at": "X", "conduction_bottom_at": "Γ", "valence_spin_splitting_meV": 0, "valence_spin_splitting_coefficient_α_eV_Å": 0, "conduction_spin_splitting_meV": 0, "conduction_spin_splitting_coefficient_α_eV_Å": 0}, "structure": {"cell": {"a": 11.126}, "sites": [["Fr", "8c", 0.25, 0.25, 0.25], ["Li", "4a", 0, 0, 0], ["Bi", "4b", 0.5, 0.5, 0.5], ["Br", "24e", 0.2444, 0, 0]], "relaxed_in": "r²SCAN+rVV10", "starting_structure": "a guess, made by putting other elements into another crystal's structure, with its cell estimated from like compounds, by learned potentials and a fit to DFT's volumes"}, "ground_state": {"method": "r²SCAN+rVV10", "program": "dft", "energy_above_hull_meV_per_atom": 0, "magnetic_order": "none"}, "notes_on_the_results": {"notes": ["Without the coupling, the conduction edge at L has three levels within 1.29 eV. With it, the second pair of levels there lies 1.74 eV higher than the first, and the third 2.40 eV higher. The closest fit to one threefold level has a split-off energy of 1.72 eV. That doesn't count as a value, since levels so far apart may be unrelated, and fit by chance.", "Without the coupling, the valence edge isn't a threefold level that lies clear of the other bands, so it gets no split-off energy."]}, "run_times": {"this_property": ["r²SCAN single point, 2 runs (10 atoms): 5 s (3×3×3 k-mesh) and 20 s (5×5×5 k-mesh) on 4 vCPUs (Intel Xeon).", "r²SCAN single point with band energies, 2 runs (10 atoms, 3×3×3 k-mesh): 15 s (bands at 22 k-points) and 18 s (bands at 13 k-points) on 4 vCPUs (Intel Xeon).", "r²SCAN+SOC single point with band energies (10 atoms, 3×3×3 k-mesh, with a search for the band edges over many further k-points): 66 s on 16 vCPUs (Intel Xeon).", "Together these used 21 vCPU-minutes."]}}